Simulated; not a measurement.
{"formula": "K2ThBr4Cl2", "space_group": "C2/m", "property": "effective masses", "method": {"name": "r²SCAN+rVV10 without spin–orbit coupling or phonons, as the bare bands' conductivity masses, averaged over each edge's carriers at 300 K", "program": "The DFT code and BoltzTraP2 26.3.1"}, "notes": ["A carrier's mass is the harmonic mean over directions.", "The distance to the next band is the least at one k-point, among the states within 0.1 eV of the edge.", "A density-of-states mass gives the effective density of states at 300 K, and can lie under the conductivity mass where a band isn't parabolic.", "Values are capped at 50 mₑ. A heavier mass is only rough, and the interpolation's noise can make it far too light.", "In reality an actinide's 5f bands are much changed by spin–orbit coupling and by correlation, which are left out, so the figures for any edge that is made of them are only a rough guide.", "Coordinates of k are in the reciprocal axes of the conventional cell.", "The remaining notes are on the crystal's structure and ground state.", "The gap of a halide in r²SCAN+rVV10 is typically 25 to 35% too narrow, by our tests."], "caution": "Some of these results are doubtful; see the notes after them.", "structure": {"cell": {"a": 12.831, "b": 7.67, "c": 7.713, "beta": 126.03}, "sites": [["K", "4i", 0.2432, 0, 0.7407], ["Th", "2a", 0, 0, 0], ["Br", "8j", 0.0513, 0.2577, 0.3053], ["Cl", "4i", 0.2473, 0, 0.1477]], "relaxed_in": "r²SCAN+rVV10", "starting_structure": "a calculated one, made by putting other elements into a structure from the Materials Project or the Crystallography Open Database and relaxing it with the learned potential PET-OMat"}, "values": {"electron_mass_mₑ": "over 50", "electron_masses_by_direction_mₑ": {"along b": 47, "normal to the bc plane": "over 50", "along c": "over 50"}, "electron_density_of_states_mass_mₑ": 20, "effective_density_of_conduction_states_at_300_K_per_cm3": 2.2e+21, "conduction_bottom_at": "Γ", "distance_to_the_next_conduction_band_eV": 0.16, "hole_mass_mₑ": 2.1, "hole_masses_by_direction_mₑ": {"along b": 1.1, "along c": 2.1, "normal to the bc plane": "over 50"}, "hole_density_of_states_mass_mₑ": 4.4, "effective_density_of_valence_states_at_300_K_per_cm3": 2.3e+20, "valence_top_at": "Γ", "distance_to_the_next_valence_band_eV": 0.08}, "ground_state": {"method": "r²SCAN+rVV10", "program": "dft", "energy_above_hull_meV_per_atom": 37, "magnetic_order": "none"}, "notes_on_the_results": {"notes": ["Electrons, whose edge lies at Γ: 46.9 mₑ along b, 94 normal to the bc plane and 150 along c, with a harmonic mean of 78. Their density-of-states mass, with all bands and valleys, is 20.0 mₑ. At the edge's own wavevector, the next band lies 0.25 eV higher. Among the states within 0.1 eV of the edge, that vertical distance falls to about 0.16 eV.", "Holes, whose edge lies at Γ: 1.07 mₑ along b, 2.10 along c and 80 normal to the bc plane, with a harmonic mean of 2.10. Their density-of-states mass, with all bands and valleys, is 4.44 mₑ. At the edge's own wavevector, the next band lies 0.26 eV lower. Among the states within 0.1 eV of the edge, that vertical distance falls to about 0.08 eV.", "With spin–orbit coupling the conduction bottom is at a point near k = (0, 0, 0.17), so the electrons' masses may differ from these.", "With spin–orbit coupling the valence top is at a point near k = (0.42, 0, 0), so the holes' masses may differ from these."], "on_the_method": {"known_error": "We have no test on bands as narrow as its electrons', whose masses depend strongly on the functional, and whose real carriers often hop as small polarons."}}, "run_times": {"this_property": ["r²SCAN+rVV10 single point with band energies, 5 runs (9 atoms, 3×3×3 k-mesh): from 6 s (bands at 57 k-points) to 30 s (bands at 320 k-points) on 16 vCPUs, summing to 76 s.", "r²SCAN+rVV10 single point with band energies (9 atoms, 3×3×3 k-mesh, bands at 1 k-point): 11 s on 4 vCPUs (Intel Xeon).", "BoltzTraP2, band interpolation and Boltzmann transport (9 atoms, 12 bands, 570 irreducible k-points): 9 s on 4 vCPUs (AMD EPYC).", "Together these used 22 vCPU-minutes."]}}